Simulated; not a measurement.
{"material": "amorphous Al₀.₆Ca₀.₄O₁.₃ on Ge", "family": "amorphous insulators on silicon, germanium and other cubic channels", "design": {"channel": "Ge", "host": "Al", "guest": "Ca", "share": 0.4, "nitrogen": 0}, "what": "one cell of amorphous Al₀.₆Ca₀.₄O₁.₃", "formula": "Al30Ca20O65", "method": "Quenched from the melt with the learned potential PET-MAD, which also gave the vibrations, and relaxed with its cell in r²SCAN (our DFT code). The gap with vibrations is from one snapshot, so its difference from the gap at rest is noisy. A gap is at Γ. It passes over one filled level for every 20 anions, and up to as many empty ones that are spread over fewer than ten atoms. Our DFT code is version 0.2.0, and VASP is version 6.6.1, in our patched build r10. PET-MAD gives forces in two ways, as the gradient of its energy and by a quicker direct prediction, which needn't agree with it. This cell was quenched with the gradient, and the glasses in the method's own check against measurements with the direct forces. The optical permittivity is from r²SCAN in VASP.", "check_against_measurements": {"summary": "This method failed its check, against internal photoemission from one group on 12 channels and photoemission from seven groups on silicon. Between channels, a change in the insulator's conduction edge over the channel's valence edge was 0.68 eV off (root mean square), where 0.5 was allowed and predicting no change gives 0.70. A change of insulator was 0.69 eV off for electrons, against 0.64, and 0.87 for holes, against 0.92. Without silica, both were about twice as far off as predicting no change. Against internal photoemission, the conduction edges of insulators other than silica lay 0.5 eV too low on silicon, on average, and 0.5 eV too high on germanium. Barriers for holes were 0.7 eV too high on average, and Al₂O₃'s and HfO₂'s on silicon 0.9 to 2.3 eV too high. Nine of the alloy channels weren't compared, SiGe among them. The channel's gap, which the barrier for electrons subtracts, is unchecked, as are the density, the permittivity and the bonds.", "properties": {}}, "caveats": ["By our own rule, a cell is partly crystallised if its cations' strongest Bragg peak is over half a perfect crystal's. Glassy ones have 0.15 to 0.4 of it, and some lie between.", "The hybrid's gaps of these glasses can miss those of real films by about 2 eV either way. Silica's is 9.9 eV against a measured 8.9 (Afanas'ev and Stesmans, 2000)."], "quench_ps": 13.8, "partly_crystallised": false, "density_g_cm3": 2.893, "optical_permittivity_zz": 2.804, "gap_ev": {"r2scan": 4.064, "hse06": 5.059, "dielectric_dependent_pbe0": 6.787, "dielectric_dependent_pbe0_with_vibrations": 6.671}, "cations": {"Al": {"anions_around": 4.167, "median_bond_angstrom": 1.773}, "Ca": {"anions_around": 6.0, "median_bond_angstrom": 2.404}}, "largest_force_left_ev_angstrom": 0.034, "structure_from_learned_potential": {"lattice_angstrom": [[11.517, 0.0, 0.0], [0.0, 11.517, 0.0], [0.0, 0.0, 11.517]], "sites_fractional": [["O", 0.743, 0.0017, 0.5253], ["Ca", 0.5917, 0.6757, 0.854], ["Ca", 0.1344, 0.1668, 0.0328], ["O", 0.1658, 0.3016, 0.5713], ["Ca", 0.4543, 0.5515, 0.5303], ["O", 0.7977, 0.6723, 0.1776], ["Ca", 0.5902, 0.3674, 0.392], ["Al", 0.6788, 0.2403, 0.1987], ["O", 0.3495, 0.5296, 0.6979], ["O", 0.4351, 0.8361, 0.7794], ["O", 0.0873, 0.2755, 0.8771], ["O", 0.8621, 0.9986, 0.3271], ["O", 0.9479, 0.4403, 0.7806], ["O", 0.3598, 0.4967, 0.9622], ["O", 0.8672, 0.8888, 0.8211], ["Ca", 0.5038, 0.2845, 0.6914], ["Ca", 0.6911, 0.9904, 0.9021], ["O", 0.9326, 0.8867, 0.5835], ["O", 0.7662, 0.3345, 0.2775], ["Ca", 0.9175, 0.2376, 0.7722], ["Al", 0.1573, 0.2105, 0.2921], ["Al", 0.2936, 0.0523, 0.5135], ["Al", 0.935, 0.6777, 0.2609], ["Ca", 0.8088, 0.5138, 0.0209], ["Al", 0.4049, 0.1987, 0.9061], ["O", 0.1332, 0.0628, 0.5469], ["Al", 0.2004, 0.5781, 0.6865], ["Al", 0.664, 0.3482, 0.8982], ["Al", 0.4281, 0.9903, 0.7447], ["Ca", 0.2397, 0.8698, 0.9618], ["O", 0.2092, 0.73, 0.6699], ["O", 0.6521, 0.4993, 0.9099], ["O", 0.1688, 0.6865, 0.9588], ["O", 0.6364, 0.927, 0.248], ["O", 0.095, 0.5406, 0.5836], ["Al", 0.8507, 0.7905, 0.7057], ["O", 0.4401, 0.7769, 0.2824], ["O", 0.0405, 0.0467, 0.7639], ["O", 0.247, 0.8711, 0.1737], ["Ca", 0.1791, 0.5169, 0.3375], ["O", 0.8435, 0.4339, 0.5716], ["Al", 0.0315, 0.6505, 0.017], ["O", 0.5991, 0.5593, 0.3993], ["O", 0.0163, 0.4937, 0.0167], ["Al", 0.3013, 0.2833, 0.4992], ["O", 0.3246, 0.9549, 0.6333], ["O", 0.278, 0.5822, 0.1692], ["O", 0.3385, 0.3023, 0.8091], ["Ca", 0.5106, 0.8731, 0.1006], ["Al", 0.0683, 0.2044, 0.5113], ["Al", 0.3174, 0.4494, 0.8261], ["Al", 0.4669, 0.1443, 0.1135], ["O", 0.187, 0.3429, 0.2277], ["O", 0.5152, 0.0151, 0.4728], ["O", 0.5334, 0.2757, 0.1616], ["Al", 0.3075, 0.7305, 0.2092], ["O", 0.8631, 0.1033, 0.9156], ["Al", 0.2922, 0.619, 0.0186], ["Al", 0.8509, 0.1904, 0.0401], ["O", 0.3637, 0.1768, 0.5922], ["O", 0.1675, 0.0805, 0.2146], ["Ca", 0.7348, 0.6045, 0.54], ["Ca", 0.0606, 0.7295, 0.5117], ["O", 0.6005, 0.4497, 0.6154], ["O", 0.6348, 0.1566, 0.3253], ["Al", 0.0564, 0.4245, 0.8847], ["Al", 0.284, 0.9932, 0.2578], ["O", 0.0314, 0.7223, 0.1509], ["O", 0.7627, 0.3139, 0.014], ["O", 0.8921, 0.6861, 0.961], ["O", 0.8461, 0.9078, 0.1005], ["O", 0.9114, 0.6615, 0.646], ["Ca", 0.2019, 0.1772, 0.7377], ["O", 0.3461, 0.0718, 0.8421], ["Al", 0.0011, 0.0195, 0.6216], ["O", 0.3813, 0.3951, 0.4413], ["Ca", 0.358, 0.3904, 0.1371], ["O", 0.0748, 0.9721, 0.9885], ["O", 0.1716, 0.4977, 0.8155], ["Ca", 0.636, 0.7116, 0.2948], ["O", 0.5243, 0.048, 0.0114], ["O", 0.5417, 0.2591, 0.888], ["O", 0.4223, 0.7556, 0.5408], ["Ca", 0.6015, 0.8532, 0.577], ["O", 0.3794, 0.7406, 0.0462], ["Al", 0.8027, 0.7709, 0.0515], ["O", 0.3427, 0.2075, 0.046], ["O", 0.7275, 0.7805, 0.4501], ["Al", 0.3392, 0.8035, 0.6623], ["O", 0.6613, 0.2363, 0.5515], ["Al", 0.7715, 0.9868, 0.206], ["O", 0.9443, 0.7913, 0.3646], ["O", 0.2961, 0.9406, 0.4028], ["O", 0.9888, 0.5491, 0.3191], ["O", 0.428, 0.0479, 0.2306], ["O", 0.7311, 0.3024, 0.7668], ["Al", 0.3561, 0.7979, 0.41], ["Al", 0.5531, 0.0304, 0.3277], ["Al", 0.9546, 0.5123, 0.6476], ["Al", 0.723, 0.3612, 0.6291], ["O", 0.243, 0.7052, 0.3672], ["Al", 0.965, 0.9879, 0.8842], ["O", 0.9738, 0.2202, 0.1159], ["O", 0.0256, 0.232, 0.37], ["Ca", 0.0313, 0.9176, 0.1866], ["O", 0.7016, 0.7498, 0.7036], ["O", 0.9401, 0.1606, 0.5846], ["Ca", 0.822, 0.1738, 0.4144], ["Ca", 0.9589, 0.374, 0.2333], ["Al", 0.8377, 0.8897, 0.4423], ["O", 0.2658, 0.1722, 0.3969], ["O", 0.5666, 0.0427, 0.7023], ["Al", 0.6237, 0.0866, 0.5609], ["O", 0.7475, 0.1192, 0.1303], ["O", 0.6618, 0.7985, 0.9931]]}, "structure_after_r2scan": {"lattice_angstrom": [[11.264, 0.033, 0.303], [0.033, 11.353, -0.009], [0.303, -0.009, 11.907]], "sites_fractional": [["O", 0.7289, 0.9964, 0.5012], ["Ca", 0.5747, 0.6853, 0.8634], ["Ca", 0.1365, 0.1673, 0.0303], ["O", 0.1565, 0.3235, 0.5462], ["Ca", 0.4633, 0.5586, 0.5372], ["O", 0.8144, 0.6899, 0.2055], ["Ca", 0.5815, 0.3728, 0.3998], ["Al", 0.6605, 0.2182, 0.2273], ["O", 0.3584, 0.5524, 0.7091], ["O", 0.4347, 0.8485, 0.7561], ["O", 0.0877, 0.2712, 0.8728], ["O", 0.867, 0.9908, 0.3146], ["O", 0.9459, 0.4565, 0.7986], ["O", 0.3656, 0.4935, 0.9643], ["O", 0.8956, 0.8739, 0.8293], ["Ca", 0.5181, 0.2654, 0.6891], ["Ca", 0.7054, 0.9534, 0.9088], ["O", 0.9254, 0.8973, 0.5893], ["O", 0.7541, 0.3174, 0.2893], ["Ca", 0.9077, 0.2353, 0.7853], ["Al", 0.1606, 0.2107, 0.2958], ["Al", 0.3059, 0.0534, 0.5023], ["Al", 0.941, 0.6754, 0.2862], ["Ca", 0.8248, 0.5199, 0.9521], ["Al", 0.3997, 0.208, 0.902], ["O", 0.1318, 0.0786, 0.5467], ["Al", 0.2039, 0.5932, 0.7034], ["Al", 0.6637, 0.3467, 0.8831], ["Al", 0.4249, 0.0032, 0.7266], ["Ca", 0.2586, 0.8645, 0.9187], ["O", 0.1979, 0.7477, 0.6959], ["O", 0.6476, 0.4998, 0.887], ["O", 0.184, 0.6887, 0.9795], ["O", 0.6424, 0.9167, 0.2349], ["O", 0.1006, 0.5551, 0.6026], ["Al", 0.8495, 0.8038, 0.7096], ["O", 0.4581, 0.8243, 0.3088], ["O", 0.0395, 0.055, 0.7602], ["O", 0.2373, 0.8546, 0.1853], ["Ca", 0.1519, 0.4855, 0.4112], ["O", 0.8669, 0.4264, 0.5816], ["Al", 0.0517, 0.6345, 0.0387], ["O", 0.6023, 0.5601, 0.3922], ["O", 0.0269, 0.4807, 0.0232], ["Al", 0.3022, 0.2884, 0.4912], ["O", 0.3087, 0.9684, 0.6327], ["O", 0.3076, 0.601, 0.1633], ["O", 0.3434, 0.3102, 0.8032], ["Ca", 0.5015, 0.8567, 0.1034], ["Al", 0.0582, 0.2141, 0.5118], ["Al", 0.3285, 0.4596, 0.8288], ["Al", 0.4657, 0.1327, 0.1051], ["O", 0.1809, 0.3517, 0.2417], ["O", 0.4749, 0.0098, 0.4632], ["O", 0.5264, 0.2598, 0.1707], ["Al", 0.2142, 0.7071, 0.2272], ["O", 0.8644, 0.0925, 0.9225], ["Al", 0.3221, 0.6314, 0.0183], ["Al", 0.8447, 0.1921, 0.0364], ["O", 0.3612, 0.1889, 0.5844], ["O", 0.1652, 0.0811, 0.2148], ["Ca", 0.7732, 0.5784, 0.4856], ["Ca", 0.062, 0.7467, 0.5301], ["O", 0.6142, 0.448, 0.5928], ["O", 0.6165, 0.1241, 0.3425], ["Al", 0.0629, 0.4207, 0.8881], ["Al", 0.2739, 0.982, 0.2599], ["O", 0.0645, 0.6849, 0.1837], ["O", 0.7837, 0.317, 0.9721], ["O", 0.9183, 0.6875, 0.9935], ["O", 0.8547, 0.9106, 0.0942], ["O", 0.8971, 0.6659, 0.6511], ["Ca", 0.2052, 0.1789, 0.7293], ["O", 0.3484, 0.0794, 0.8352], ["Al", 0.9996, 0.0293, 0.6241], ["O", 0.3727, 0.4131, 0.4436], ["Ca", 0.3549, 0.3948, 0.1431], ["O", 0.0929, 0.9749, 0.9792], ["O", 0.1762, 0.5026, 0.8218], ["Ca", 0.6351, 0.7198, 0.3018], ["O", 0.5311, 0.0282, 0.013], ["O", 0.5442, 0.2522, 0.8887], ["O", 0.4008, 0.7552, 0.535], ["Ca", 0.6031, 0.8557, 0.5877], ["O", 0.4138, 0.7466, 0.9775], ["Al", 0.8105, 0.7648, 0.0731], ["O", 0.3431, 0.2071, 0.0421], ["O", 0.7318, 0.7709, 0.4568], ["Al", 0.33, 0.8156, 0.6558], ["O", 0.6662, 0.2365, 0.5321], ["Al", 0.7742, 0.9871, 0.2009], ["O", 0.9601, 0.7938, 0.3787], ["O", 0.2651, 0.9353, 0.4039], ["O", 0.9599, 0.5425, 0.3564], ["O", 0.4174, 0.0356, 0.2197], ["O", 0.723, 0.2977, 0.7489], ["Al", 0.3427, 0.7965, 0.406], ["Al", 0.5257, 0.9847, 0.3195], ["Al", 0.9532, 0.5203, 0.6632], ["Al", 0.7329, 0.3531, 0.6142], ["O", 0.2275, 0.6926, 0.3761], ["Al", 0.9786, 0.9863, 0.8842], ["O", 0.9671, 0.2193, 0.1125], ["O", 0.0214, 0.2311, 0.3726], ["Ca", 0.0347, 0.9287, 0.1714], ["O", 0.6956, 0.8046, 0.739], ["O", 0.9285, 0.1675, 0.5896], ["Ca", 0.8258, 0.1647, 0.4101], ["Ca", 0.9542, 0.3749, 0.2268], ["Al", 0.8356, 0.8889, 0.4368], ["O", 0.2744, 0.1756, 0.3905], ["O", 0.5539, 0.0603, 0.6624], ["Al", 0.6043, 0.0914, 0.5117], ["O", 0.7428, 0.1241, 0.1358], ["O", 0.673, 0.7729, 0.0107]]}, "run_times": ["r²SCAN and HSE06 on the channel's crystal in our DFT code (8 atoms): 44 s on 16 vCPUs (Intel Xeon).", "melt and quench of the insulator on the channel with PET-MAD, 10 runs (249 atoms): 750 to 1,465 s each on 16 vCPUs (AMD EPYC, Intel Xeon).", "r²SCAN relaxation of the stack in our DFT code, 10 runs (249 atoms): 299 to 628 s each on 16 vCPUs (AMD EPYC, Intel Xeon).", "melt, quench and vibrations of the glass with PET-MAD, on its energy's gradient, 6 runs (115 atoms): 3,771 to 4,023 s each on 4 vCPUs (AMD EPYC).", "r²SCAN relaxation of the glass in our DFT code, 6 runs (115 atoms): 104 to 429 s each on 16 vCPUs (AMD EPYC, Intel Xeon).", "levels of the glass in our DFT code, once with HSE06 and twice with dielectric-dependent PBE0, 6 runs (115 atoms): 161 to 285 s each on 16 vCPUs (AMD EPYC, Intel Xeon)."]}